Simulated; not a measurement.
{"molecule": "BCl2(acac)", "what": "The cross section and rate for the ionisation of (acetylacetonato)dichloroborane by electrons, with its polarisability, in the gas", "formula": "C5H7BCl2O2", "ligands": {"acac": "acetylacetonato"}, "about": "Each species is calculated as one molecule in vacuum, in its lowest form found. Molecules are chosen to fill series, and some have never been made.", "series": ["The ions of BCl2X, in the gas"], "method": {"structure": "The lowest form found of the neutral, a singlet, from starts that the learned potential OrbMol-v2 proposed. It was relaxed in ωB97X-D3(BJ), in PySCF.", "cross_section": "The binary-encounter-Bethe (BEB) model of Kim and Rudd (Phys. Rev. A 50, 3954), a formula with no fitted constant, on the binding and kinetic energies of Hartree–Fock orbitals from PySCF 2.15.1. Those are in def2-TZVP. The level with the largest share (97%) of the orbital that ωB97X-D3(BJ)'s ion lacks is moved to ωB97M-V's vertical ionisation energy, as is any that lies above that, and the others keep Hartree–Fock's energies, which are often too deep. The rates depend strongly on those levels, so they're rougher than the peak. It's the total over all the ions that a collision gives, but leaves out excitation followed by autoionisation. Orbitals of like energies are listed together. Atoms beyond Ne have that basis uncontracted, and SBKJC core potentials, after Huo and Kim (Chem. Phys. Lett. 319, 576). Ionisation from those cores is left out.", "on_G₀W₀'s_levels": "The same sum, on ωB97X-D3(BJ)'s orbitals in that basis, with their binding energies from PySCF's G₀W₀ (density-fitted, by analytic continuation), and with no level moved. Each estimates a band of the photoelectron spectrum, without spin–orbit coupling, though beyond about 20 eV a real band often breaks up into satellites. Levels that DFT puts deeper than 40 eV only keep DFT's energies, and are marked so. A level's make-up is Löwdin's, in the free atoms' orbitals.", "dipole_and_polarisability": "ωB97M-V without its VV10 term, in PySCF, with all electrons in x2c-TZVPPall and diffuse functions. The polarisability is the electronic part alone, from the dipole in small static fields."}, "checks_against_measurements": ["On 13 measured peak cross sections of main-group molecules (etchants, CO2 and halides of Si, Ga, Ge and Sn), BEB on Hartree–Fock's levels is off by a mean of 1.54 Å² (20.6%), and it misses the limits that were set beforehand (20% in values, 50% in their differences, and 85% of those with the right sign). Its mean signed error is -9.8%, and its largest is 3.71 Å². Its differences between related molecules are 38% off, and 10 of the 11 that are clearly not zero have the right sign. On those 13, BEB on G₀W₀'s levels is off by 22.7%, and misses the limits too. On 7 more (alcohols, oxides of nitrogen and C2H2), which are too few to judge, the two are off by 12.5% and 20.6%, or 16.1% and 19.5% with a rough value for SiMe4.", "The rates, and the cross sections away from the peak, aren't checked.", "On 240 measured photoelectron bands up to 20 eV, of 50 small closed-shell molecules with no metal (matched in order), G₀W₀ is off by a mean of 0.24 eV (1.6%) and at most 1.0 eV, which passes the limit of 3% that was set beforehand. On 58 measured first bands of closed shells, many with heavy atoms, G₀W₀ is off by a mean of 0.15 eV (1.3%) and at most 0.5 eV, which passes the limit of 3% that was set beforehand. Radicals' aren't checked.", "On 16 measured polarisabilities (of hydrides, halides, three metallocenes and OsO4), ωB97M-V is off by a mean of 0.31 Å³ (3.6%), which passes the limit of 6% that was set beforehand, as do its trends. It had no case like this one, so this counts as unchecked."], "vertical_ionisation_energy_eV": {"ωB97M-V": 9.83, "PBE0-D3(BJ)": 9.54, "r²SCAN-D4": 9.28, "B2GP-PLYP-D3(BJ)": 9.87, "CCSD(T)": 9.92}, "Hartree–Fock_orbitals_[binding_eV,kinetic_eV,electrons]": [[10.6, 38.4, 2, "moved to the ionisation energy"], [10.9, 25.1, 2], [11.3, 25.2, 2], [11.8, 25.5, 4], [13.3, 29.0, 2], [13.6, 58.4, 2], [15.0, 31.0, 2], [15.4, 44.0, 2], [15.7, 49.4, 2], [16.1, 32.5, 4], [16.4, 28.7, 2], [17.4, 37.3, 4], [17.7, 46.9, 2], [18.5, 37.8, 2], [20.0, 41.9, 2], [20.8, 46.4, 2], [23.3, 48.9, 4], [27.4, 37.6, 2], [28.3, 15.4, 2], [28.9, 41.1, 2], [29.2, 20.7, 2], [30.8, 41.7, 2], [39.1, 72.8, 2], [40.2, 66.7, 2], [210.0, 297.0, 2], [307.9, 435.9, 10], [560.9, 794.3, 4]], "BEB_cross_section_Å²": {"10 eV": 0.0196, "12 eV": 0.518, "15 eV": 2.36, "20 eV": 6.41, "30 eV": 13.0, "50 eV": 19.0, "70 eV": 20.6, "100 eV": 20.3, "200 eV": 16.4, "500 eV": 9.76, "1000 eV": 5.95}, "its_peak": {"eV": 79, "Å²": 20.7}, "BEB_rate_coefficient_for_Maxwellian_electrons_m³_per_s": {"kT = 2 eV": {"value": 3.6e-16, "with_the_methods'_highest_and_lowest_ionisation_energies": [3.6e-16, 4.2e-16]}, "kT = 3 eV": {"value": 3.3e-15, "with_the_methods'_highest_and_lowest_ionisation_energies": [3.2e-15, 3.5e-15]}, "kT = 5 eV": {"value": 2.3e-14, "with_the_methods'_highest_and_lowest_ionisation_energies": [2.3e-14, 2.4e-14]}, "kT = 10 eV": {"value": 1.3e-13, "with_the_methods'_highest_and_lowest_ionisation_energies": [1.3e-13, 1.3e-13]}}, "on_G₀W₀'s_levels": {"G₀W₀_levels_[binding_eV,kinetic_eV,electrons,make-up]": [[10.2, 38.7, 2, "44% C 2p, 30% Cl 3p"], [10.3, 30.2, 2, "80% Cl 3p"], [10.7, 25.6, 2, "97% Cl 3p"], [11.2, 26.4, 4, "91% Cl 3p"], [12.0, 61.8, 2, "60% O 2p, 31% C 2p"], [12.6, 29.7, 2, "57% Cl 3p, 23% C 2p"], [13.9, 45.0, 4, "40% O 2p, 27% C 2p"], [14.0, 43.0, 2, "33% Cl 3p, 28% O 2p"], [14.9, 33.6, 4, "46% C 2p, 27% H 1s"], [15.4, 28.8, 2, "55% C 2p, 34% H 1s"], [15.9, 43.7, 2, "55% C 2p, 28% O 2p"], [16.0, 36.8, 4, "50% C 2p"], [16.7, 35.7, 2, "46% C 2p, 34% O 2p"], [17.8, 39.6, 2, "42% C 2p, 25% O 2p"], [18.7, 46.2, 2, "50% C 2p, 33% O 2p"], [20.6, 49.1, 2, "45% O 2p"], [20.8, 50.2, 2, "27% C 2s, 23% O 2p"], [23.9, 38.6, 2, "41% C 2s, 32% C 2p"], [24.0, 15.6, 2, "79% Cl 3s"], [24.7, 23.0, 2, "61% Cl 3s"], [25.2, 42.2, 2, "48% C 2s, 21% C 2p"], [26.3, 41.0, 2, "47% C 2s"], [33.0, 73.7, 2, "60% O 2s"], [34.0, 66.7, 2, "54% O 2s"], [189.3, 296.6, 2, "99% B 1s", "DFT's"], [281.6, 435.4, 10, "99% C 1s", "DFT's"], [524.5, 793.7, 4, "100% O 1s", "DFT's"]], "BEB_cross_section_Å²": {"12 eV": 0.785, "15 eV": 3.07, "20 eV": 8.05, "30 eV": 15.6, "50 eV": 22.0, "70 eV": 23.5, "100 eV": 23.0, "200 eV": 18.4, "500 eV": 10.8, "1000 eV": 6.59}, "its_peak": {"eV": 76, "Å²": 23.6}, "BEB_rate_coefficient_for_Maxwellian_electrons_m³_per_s": {"kT = 2 eV": 4.8e-16, "kT = 3 eV": 4.2e-15, "kT = 5 eV": 2.9e-14, "kT = 10 eV": 1.6e-13}, "agreement": "Its first level, at 10.15 eV, is 3% above ωB97M-V's vertical ionisation energy. Its peak is 14% above that on Hartree–Fock's levels, and its rate at kT = 3 eV is 29% above theirs."}, "in_ωB97M-V": {"dipole_moment_D": 7.58, "mean_polarisability_Å³": 16.5}, "atoms_in_ωB97X-D3(BJ)_Å": "B 0.000 0.000 0.000; Cl 0.959 -0.622 1.402; Cl -1.237 1.287 0.448; C 1.491 1.450 -3.126; C 0.628 0.592 -2.260; O 0.935 0.596 -1.008; C -0.414 -0.193 -2.757; C -1.014 -1.113 -1.895; C -1.980 -2.156 -2.354; O -0.736 -1.139 -0.636; H 2.547 1.193 -2.952; H 1.247 1.339 -4.190; H 1.356 2.500 -2.822; H -0.656 -0.187 -3.818; H -2.949 -1.972 -1.863; H -1.628 -3.144 -2.023; H -2.108 -2.146 -3.443", "run_times": ["ωB97X-D3(BJ) relaxations of a neutral species, with its vibrations, and its single points in four functionals and with spin–orbit coupling, and its ions at that structure, its Hartree–Fock orbitals and its dipole in small fields, in PySCF (17 atoms): 976 s on 8 vCPUs (Intel Xeon).", "ωB97X-D3(BJ) single points of a neutral and its cation, with the neutral's Hartree–Fock orbitals and G0W0 levels, in PySCF (17 atoms): 262 s on 8 vCPUs (Intel Xeon)."]}